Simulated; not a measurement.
{"formula": "CsTlCeBr6", "space_group": "P-31c", "property": "orbital make-up of the electronic states", "method": {"name": "r²SCAN+rVV10, with Löwdin's projections of the states", "program": "our DFT code", "known_error": "In our tests on 61 crystals, our DFT code and VASP agreed within 0.05 eV on a centre and 1 point on a share nine times in ten, but another choice of orbitals often changes a share by 10 to 60% of itself, and typically moves a centre by 0.1 eV, or by 0.3 for an early metal's d and 0.7 for a metal's p."}, "notes": ["Our DFT code projects the states on free atoms' orbitals, made orthogonal by Löwdin's method, and our own script averages over energy, so counts and shares are approximate.", "A shell's centre is the mean energy of the middle 80% of its filled states, over all its element's atoms, and its marks are the means around their 10% and 90% points. Its count includes its share of the bonds, so a formally empty shell has one too.", "Energies are from the valence-band top, and states are counted down to −12 eV, or −17 for Cs 5p, Tl 6s, Tl 6p, Ce 5d and Br 4p. A shell may have gaps between its marks, so its centre is a mean and needn't be a level. Weight in a distant band can pull a mark far out, and the centre too.", "The shares of the highest filled and the lowest empty state are means over any states that are degenerate with them. Those within 0.3 eV can differ, since a flatter band nearby can outweigh that state.", "The rest of the states lies in shells that aren't named, such as most elements' outer s, or in no orbital, as between the atoms. Most metals' empty p shells aren't projected on, so their neighbours' counts and shares take in part of that weight.", "The empty d shell of Cs isn't projected on, so the other atoms' shares take in part of that weight.", "The d shell of Ce is wide enough to take in part of the neighbours' states, so its weight in the filled states can be too high.", "These states are calculated without spin–orbit coupling, which would split Br 4p, Ce 4f, Cs 5p and Tl 6p.", "The remaining notes are on the crystal's structure and ground state.", "r²SCAN leaves the 4f electron of trivalent Ce at the Fermi level, which can make an insulator a metal. A partly filled 4f shell has several states in r²SCAN, and a calculation can end in one that is up to 0.1 eV per atom above the lowest.", "Without spin–orbit coupling, the gap in r²SCAN+rVV10 of a halide of Tl or Pb is typically about 10% too narrow.", "With spin–orbit coupling a gap in r²SCAN+rVV10 is usually too narrow, so it needn't be nearer the real one than the gap without."], "caution": "The crystal's structure or ground state is in some doubt; see the notes after the results.", "values": {"filled_shells": {"Cs 5p": {"electrons_per_atom": 6.0, "centre_eV": -6.65, "lower_mark_eV": -6.7, "upper_mark_eV": -6.6}, "Tl 6s": {"electrons_per_atom": 2.0, "centre_eV": -2.93, "lower_mark_eV": -4.0, "upper_mark_eV": 0.0}, "Tl 6p": {"electrons_per_atom": 0.8, "centre_eV": null, "lower_mark_eV": null, "upper_mark_eV": -1.0}, "Ce 5d": {"electrons_per_atom": 2.0, "centre_eV": null, "lower_mark_eV": null, "upper_mark_eV": -1.2}, "Ce 4f": {"electrons_per_atom": 1.0, "centre_eV": -0.83, "lower_mark_eV": -1.3, "upper_mark_eV": 0.0}, "Br 4p": {"electrons_per_atom": 5.3, "centre_eV": -1.27, "lower_mark_eV": -2.2, "upper_mark_eV": -0.5}}, "shares_within_0.3_eV_of_the_valence_band_top_percent": {"Br 4p": 59, "Tl 6s": 27, "Ce 4f": 9, "Ce 5d": 3, "the rest": 1}, "shares_within_0.3_eV_of_the_conduction_band_bottom_percent": {"Ce 4f": 96, "Br 4p": 3}, "shares_of_the_highest_filled_state_percent": {"Br 4p": 59, "Tl 6s": 27, "Ce 4f": 11, "Ce 5d": 3, "the rest": 1}, "shares_of_the_lowest_empty_state_percent": {"Ce 4f": 100}}, "structure": {"cell": {"a": 8.153, "c": 13.304}, "sites": [["Cs", "2b", 0, 0, 0], ["Tl", "2c", "1/3", "2/3", 0.25], ["Ce", "2d", "2/3", "1/3", 0.25], ["Br", "12i", 0.043, 0.4007, 0.6286]], "relaxed_in": "r²SCAN+rVV10", "starting_structure": "a calculated one from the Alexandria database"}, "ground_state": {"method": "r²SCAN+rVV10", "program": "our DFT code", "energy_above_hull_meV_per_atom": 74, "magnetic_order": "none"}, "notes_on_the_results": {"notes": ["Part of Tl 6p lies far down, among the s bands, which pull its lower mark down to −13.4 eV, and can pull its centre too, which comes out at −3.46 eV, so neither is given as a value.", "Part of Ce 5d lies far down, among the s bands, which pull its lower mark down to −13.5 eV, and can pull its centre too, which comes out at −3.10 eV, so neither is given as a value.", "The highest energy at which Cs 5p holds most of the states is −6.62 eV, and the next band begins 2.60 eV above that.", "The remaining notes are on the crystal's structure and ground state.", "Its Ce comes out tetravalent, with no moment, which is doubtful in a compound without N, O, F or Cl: in our tests Ce was trivalent in all 30 such compounds that had a gap and a measured structure, though most of their formulas ask for that. So the real crystal, if it exists, may have moments on Ce, and then a narrower gap or none, whatever the method's usual error."]}, "run_times": {"this_property": ["Our DFT code, r²SCAN+rVV10 single point with density of states (18 atoms, 48 k-points, 320-point k-mesh for the density of states): 53 s on 16 vCPUs (Intel Xeon)."]}}